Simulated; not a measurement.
{"formula": "CdPtF6", "space_group": "R-3", "property": "large polarons", "method": {"name": "r²SCAN, by Fröhlich's model and Feynman's solution of it, from the band masses, the Born charges and the vibrations at Γ", "program": "dft", "known_error": "In our tests on six simple semiconductors and halides, the electrons' coupling lay within 20% of the value that follows from measurements in five (listed by Devreese, arXiv:cond-mat/0004497) and was half of it in CuCl (whose measured phonon we took from memory), and holes, edges of d or f bands and compounds of Pb, Bi or Po weren't tested."}, "notes": ["Spin–orbit coupling is left out. Where an edge is made of the levels of Pt, other than s levels, it can change that carrier's mass severalfold, and the other values change with the mass.", "Masses are in electron masses, at the polar phonons' energy from each band edge, and α is the Fröhlich coupling. The model leaves out short-range forces, which can trap a carrier whatever its α.", "Here k is in the reciprocal vectors of the cell that is given.", "The remaining notes are on the crystal's structure and ground state.", "In our tests on compounds of Rh, Ir, Pd, Pt or Au with oxygen or a halogen, the gap in r²SCAN was typically 30 to 50% narrower than HSE06's, which may itself be too wide.", "With spin–orbit coupling a gap in r²SCAN is usually too narrow, so it needn't be nearer the real one than the gap without."], "caution": "Some of these results are doubtful; see the notes after them.", "structure": {"cell": {"a": 5.105, "c": 14.668}, "sites": [["Cd", "3a", 0, 0, 0], ["Pt", "3b", 0, 0, 0.5], ["F", "18f", -0.0114, 0.3019, 0.578]], "relaxed_in": "r²SCAN", "starting_structure": "a measured one from the Crystallography Open Database"}, "values": {"electron_frohlich_coupling": 5.06, "electron_polaron_binding_meV": 217, "electron_polaron_mass_m_e": null, "hole_frohlich_coupling": 6.27, "hole_polaron_binding_meV": null, "hole_polaron_mass_m_e": null, "mean_longitudinal_polar_phonon_meV": 40}, "ground_state": {"method": "r²SCAN", "program": "dft", "energy_above_hull_meV_per_atom": 0, "magnetic_order": "none"}, "notes_on_the_results": {"notes": ["ε∞ is 2.83 and ε₀ is 5.15, and 1/ε∞ − 1/ε₀, as a mean over directions, is 0.159. The longitudinal polar modes that screen most lie between 19 and 78 meV. One mean stands for them only roughly.", "Electrons, at the zone-boundary point k = (0, 0.5, 1): the conductivity mass is 2.5, and α uses ⟨√m⟩² = 2.7. Summed over the polar modes, α is 5.06, and with a mean phonon of 40 meV the length √(ħ/2mω) is 6.0 Å. The polaron is bound by 217 meV, and its mass is 13. With the band's anisotropy, the coupling is taken to add to the polaron's mass as α = 5.61 would in a round band. By direction and band, the masses run from about 1.5 to 5.9 or more, so one mass stands for them only roughly. The polaron's mass counts as no value, since at so strong a coupling it rises steeply with any error in α, and the carrier may trap itself.", "Holes, at the zone-boundary point k = (0, 0.5, 1): the conductivity mass is 3.7, and α uses ⟨√m⟩² = 4.1. Summed over the polar modes, α is 6.27, and with a mean phonon of 40 meV the length √(ħ/2mω) is 4.8 Å. The polaron is bound by 281 meV, and its mass is 57. With the band's anisotropy, the coupling is taken to add to the polaron's mass as α = 7.08 would in a round band. By direction and band, the masses run from about 2.2 to 10 or more, so one mass stands for them only roughly. The polaron's binding and mass count as no value, since so strongly coupled a carrier may well trap itself and hop, which a large polaron's model doesn't describe. Another valley at Γ, 0.08 eV further from the gap, is left out."]}, "run_times": {"this_property": ["r²SCAN DFPT Γ-point phonons, permittivity and Born charges with their ground state (8 atoms, 162 k-points, further k-points of its own for the field's response): 31 s on 16 vCPUs (Intel Xeon).", "r²SCAN single point with band energies, 4 runs (8 atoms, 98 k-points): from 7 s (bands at 3 k-points) to 15 s (bands at 189 k-points) on 4 vCPUs (Intel Xeon), summing to 42 s.", "Together these used 11 vCPU-minutes."]}}